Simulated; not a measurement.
{"fragment": "SiH3SiH2", "formula": "Si2H5", "covered_by": "Si*, 18 in the cell, or 14.5 a nm²", "face": "tetragonal WSi₂(112)", "about": "Part of a network of reactions for the thermal atomic layer deposition of WSi2 on itself. The slab was cut from the crystal at rev-vdW-DF2's lattice (a = 3.226, c = 7.858 Å), and is 8.4 Å thick, with its lowest 57% of atoms held and Si outermost. In rev-vdW-DF2 it had the lowest surface energy of 19 endings of 9 low-index faces that aren't polar, each in its smallest cell, at chemical potentials midway between those of the film's equilibria with its two neighbouring solids. In rev-vdW-DF2's tests of this slab with Cl, CO and an adatom, a finer k-mesh than the energies' moved an energy of adsorption by up to 0.005 eV (0.3%), a wider cell (where the site was the same) by 0.04 eV (2.4%), and more held layers by 0.09 eV (5.5%), where the percentages are of those energies' mean size. Its outer atoms shift off their symmetric places, in patterns that lie within 0.02 eV a cell of one another. The film is taken to be this form of the crystal, though it may grow in another, or be amorphous.", "method": "Plane-wave PAW DFT in our DFT code. rev-vdW-DF2 made the structures and vibrations, from starts that learned potentials proposed, and r²SCAN+rVV10, optB88-vdW and RPBE are single points on those structures. optB88-vdW is close kin to rev-vdW-DF2, so their agreement shows little. RPBE has no dispersion, so it binds large fragments too weakly, to the slab and to each other. A star marks what is adsorbed. Energies are electronic, with no zero-point energy unless they say so. PET-MAD ran with D3 dispersion. The slab is W24Si60, with its lowest 48 atoms held, in a cell of 1.24 nm² by 30 Å, with a dipole correction. Its k-mesh is 2×2 shifted for structures and 3×3 for energies, which are extrapolated from a Gaussian smearing of 0.2 eV. Each energy had a search for lower electronic states. rev-vdW-DF2's also tested for a magnet, and the other methods have spin only where it found one. In a bond or a structure the slab's atoms are marked (s) and the layer's (l), and z is from the slab's highest atom under the layer alone. Atoms count as bonded within 1.22 times the sum of their covalent radii plus 0.1 Å, and hollows of different stacking aren't told apart. Wavenumbers are with the slab held still, so by the reduced mass the stretch of a bond to one of its atoms is too low, by up to about half where that atom is much the lighter. The layer is held still too, so the stretch of a heavy atom's bond to one of its light atoms can be several times too low. The layer serves as the surface. Its atoms stay near their places in the lowest arrangement found in which all touch the slab, and none of the slab's moves by over about 1.8 Å. Each energy is taken against that layer alone. Whatever the equation names is added to the whole layer. Whether such a layer would form, or last at a process's temperature, isn't tested here.", "the_layer_alone_in_rev-vdW-DF2": {"copies_by_their_bonds": {"Si to 1 Si": 7, "Si to 2 Si and 1 W": 6, "Si to 2 Si": 2, "Si to 1 Si and 1 W": 1, "Si to 3 Si and 1 W": 1, "Si to 3 Si": 1}, "contacts_of_bonding_length_between_copies": {"Si–Si": 27}, "it_rebuilds_the_face": "It moves atoms of the slab by up to about 1.4 Å."}, "known_errors": ["Against 9 binding energies of H, O and small molecules on Ru, Rh and Ir, derived from measurements, the mean absolute error was 0.33 eV (29% of the mean size) in rev-vdW-DF2, 0.49 (43%) in r²SCAN+rVV10, 0.33 (29%) in optB88-vdW and 0.29 (25%) in RPBE. In rev-vdW-DF2, all of them were too strong. RPBE's error is mostly that of NH₃ and two alkanes, which it binds too weakly or not at all. In rev-vdW-DF2, 7 differences between them of over 0.2 eV (0.61 on average) were 25% off, and 100% had the right sign. So rev-vdW-DF2 missed our pass mark (0.2 eV and 25%, with differences under 50% off and 85% right in sign). Trends between faces are barely tested. No measured case had a halogen, a precursor or a large ligand, or was on Mo or a compound.", "That check is of clean faces. Among spectators only two values were checked, water's binding among O on Ru and CO's barrier to burning among O on Rh (with 0.44 of a layer, against the measured 0.5), and the mean absolute error was 0.18 eV (20% of the mean size) in rev-vdW-DF2, 0.33 (37%) in r²SCAN+rVV10, 0.18 (21%) in optB88-vdW and 0.27 (30%) in RPBE. These are too few for a pass.", "A lower arrangement may exist. A fragment that is no step's reactant has seldom had such a start.", "Of 161 random states and tops on covered faces, a search twice as long from another seed found one lower by over 0.1 eV for 29 (18%), by 1.12 eV at most, and only a higher one for 25. It found one for 1 of the 2 that had none.", "In 14 random cases with no spin in the narrower cells, VASP's r²SCAN+rVV10 gave the saddles' heights over their two ends within 0.008 eV of this program's on average (1.0% of their mean size), and 0.04 eV at worst."], "search": "The learned potential PET-MAD relaxed 40 starts, and then 16 changes to the lowest. Another learned potential relaxed the lowest again, with more starts. DFT relaxed 5 of the proposed structures.", "reaction": "2 SiH4(g) → SiH3SiH2* + 1.5 H2(g)", "its_energy_eV": {"covered": {"rev-vdW-DF2": -1.01, "r²SCAN+rVV10": -1.1, "optB88-vdW": -1.05, "RPBE": -0.29, "range": "0.81 eV, 94% of their mean size (0.09 eV without RPBE)", "signs": "agree"}, "clean": {"rev-vdW-DF2": -0.96, "r²SCAN+rVV10": -1.01, "optB88-vdW": -0.98, "RPBE": -0.41}}, "rise_from_the_clean_face_eV": {"rev-vdW-DF2": -0.05, "r²SCAN+rVV10": -0.09, "optB88-vdW": -0.07, "RPBE": 0.12, "range": "0.21 eV, of values near zero (0.04 eV without RPBE)", "signs": "differ, but only by RPBE's"}, "in_rev-vdW-DF2": {"bonded": "Si to 1 Si", "bonded_on_the_clean_face": "Si to 1 Si", "bonds_to_the_slab_Å": {"Si1–Si(l)": [2.36]}, "own_bonds_Å": {"Si1–H2": 1.5, "Si1–H3": 1.5, "Si1–Si4": 2.35, "Si4–H5": 1.5, "Si4–H6": 1.5, "Si4–H7": 1.5}, "bader_charge_e": 0.04, "bader_charges_e": {"Si1": 1.3, "H2": -0.63, "H3": -0.64, "Si4": 1.95, "H5": -0.65, "H6": -0.66, "H7": -0.64}, "work_function_eV": {"the_layer_alone": 4.77, "with_it": 4.62}, "wavenumbers_cm-1": "43 59 92 110 134 261 337 421 477 483 641 661 839 878 902 906 2083 2113 2118 2140 2150", "structure_Å": "Si1 0.00 0.00 4.06; H2 0.54 -1.01 5.04; H3 -1.50 -0.08 4.13; Si4 0.80 2.10 4.75; H5 2.29 2.05 4.79; H6 0.39 3.20 3.81; H7 0.28 2.43 6.11; Si(l) 0.77 -0.75 1.96"}, "doubts": ["Some of these results are doubtful; see the notes after them."], "notes_on_the_results": {"doubts": ["In rev-vdW-DF2 3 of 5 starts of SiH3SiH2* didn't stay as they were. The lowest of those moved an atom of the surface by 1.7 Å, 0.25 eV above the given state."]}, "run_times": ["a search for a fragment's layers with the learned potential PET-MAD (113 atoms): 3,032 s on 16 vCPUs (AMD EPYC).", "anneals by molecular dynamics, and relaxations with a learned potential, and not DFT (102 atoms): 103 s on one shared H100.", "relaxations with a learned potential, and not DFT, 2 runs (102 to 109 atoms): 2 to 9 s each on one shared H100.", "rev-vdW-DF2 relaxation of a slab in our DFT code, 10 runs (102 to 109 atoms): 54 to 275 s each on 16 vCPUs (AMD EPYC, Intel Xeon).", "rev-vdW-DF2 single point on a slab in our DFT code, with a search for lower electronic states, 4 runs (102 to 109 atoms): 35 to 361 s each on 16 vCPUs (AMD EPYC, Intel Xeon).", "a search for a fragment's poses with the learned potential PET-MAD (109 atoms): 202 s on 16 vCPUs (AMD EPYC).", "r²SCAN+rVV10 single point on a slab in our DFT code, with a search for lower electronic states, 2 runs (102 to 109 atoms): 143 to 349 s each on 16 vCPUs (AMD EPYC, Intel Xeon).", "optB88-vdW single point on a slab in our DFT code, with a search for lower electronic states, 2 runs (102 to 109 atoms): 103 to 178 s each on 16 vCPUs (Intel Xeon).", "RPBE single point on a slab in our DFT code, with a search for lower electronic states, 2 runs (102 to 109 atoms): 34 to 58 s each on 16 vCPUs (AMD EPYC, Intel Xeon).", "rev-vdW-DF2 force constants of an adsorbate by finite differences in our DFT code, 2 runs (109 atoms): 340 to 632 s each on 16 vCPUs (Intel Xeon)."]}